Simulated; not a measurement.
{"series": "Guests making the same hops into vacancies of amorphous TaN, in which only the guest changes", "guest": "Ti", "host": "amorphous TaN", "what": "One Ti atom on a site of Ta, hopping into a vacancy of that site's element beside it. A real glass needn't diffuse by vacancies, which can close up, above all when it's warm.", "method": "Plane-wave PAW DFT in our DFT code, in neutral cells at the host's own lattice, with a Gaussian smearing of 0.1 eV and no vibrational terms. r²SCAN relaxed the atoms to about 0.025 eV/Å, and ran climbing-image elastic bands to 0.06, at the one k-point (¼, ¼, ¼) and without the program's default test that a top has only one unstable direction. Its energies are single points with a search for lower electronic states, on a shifted 2×2×2 mesh, with a smooth cutoff centred on 510 eV, and are extrapolated to no smearing. PBEsol and RPBE have the same structures, scaled to the host's volume in that functional, with no relaxation or search of their own, so a very low barrier can come out negative. They start from r²SCAN's state, or for a foreign guest from V to Ni afresh, with a moment on it.", "search": "The learned potential PET-MAD-S 1.6 tried 24 random vacancies, each with up to three of its nearest like atoms. 23 stayed open at both ends of a hop with a barrier, and each took its easiest such hop. r²SCAN ran 12 of them for the host's own atom, and these are among those that it confirmed. So they aren't a fair sample of all its sites, and probably favour that atom over a guest. A guest starts from that atom's band. The potential also relaxed three bowed paths for it, and r²SCAN ran the lowest that went another way, if that was about as low. Other neighbours' hops, and the vacancy's way back round the guest, weren't tried.", "definitions": "The substitution energy is that of exchanging a host atom for the guest, with both elements as reservoirs. It and the binding count from any lower state to which the host relaxed once its atom was put back (host_settled_by_eV). A vacancy's formation energy is against its own element too. The binding is positive where the guest makes the vacancy cheaper to form. The barrier is the path's top over its start. The activation over the host's own atom is the guest's barrier, less that atom's on the same hop and less the binding. An element's reference is its crystal, relaxed in each functional: hexagonal close-packed Ti; body-centred cubic Ta. A rate is (kT/h) exp(−barrier/kT), with that prefactor assumed, for a guest that is already at the start. It ignores the hop back, and so is no rate of diffusion. Neighbours lie within 0.45 Å of the sum of the two covalent radii. Charges and volumes are Bader's, and are null where the program warned of unstable basins at or beside the guest, and for Be, whose charges proved erratic. Moments are Hirshfeld's, and in a host that is otherwise no magnet a small one on the cell alone may be an artefact. atoms_near lists those within 3.6 Å of the guest, by their x, y and z from it in Å. band is at the one k-point, and gives each image's distance of the guest from its start in Å, and its energy in eV. Of the other bands, an unfinished one was usually stopped as too high, so its top is no saddle, and one to no well ends under 0.05 eV below its top. band's_warnings are the program's own codes. estimated_change_at_a_relaxed_volume_eV comes from the pressures and the bulk modulus, and isn't included in any value.", "lab_check": "This sort of host hasn't been checked. In metallic glasses, changes between guests in the main method's mean activation over the host's own atom missed those in measured activation energies of diffusion by 105% of their size.", "known_errors": "Sites differ, and one guest's barriers in one host scatter by a median 60% of their mean. A missed path leaves a barrier too high. Twice as many bowed paths from another seed moved 48 barriers by a mean of 0.000 eV (0.0% of their mean size). Going from the one k-point to the mesh moved 1309 barriers of voids and vacancies by a mean of 0.05 eV (5% of their mean size), and a 3×3×3 mesh then moved 16 voids' barriers by a mean of 0.02 eV (1% of their mean size). VASP's r²SCAN, on the same structures, differed from 23 barriers by a mean of 0.005 eV (0.5% of their mean size). The test of a top's order left 13 voids' barriers unchanged, 12 of them in metallic glasses. Three more, in trial cells of nitrides, gave no comparison, as the repeat found a lower start. No larger cell was tried.", "the_host": {"cells": "3 periodic cells with no surface, chosen from four or five for a low energy and no strong Bragg peak, though so small a cell can be partly ordered or demixed. Learned potentials quenched them from the melt (NEP89, under 1 GPa, at about 600 K/ps; PET-MAD-S 1.6 at about 300 K/ps), with springs to keep hot anions from pairing. The learned PET-MAD-S 1.6 annealed each briefly and kept whichever of 430 or more local disturbances, swaps of unlike atoms among them, lowered it, and r²SCAN relaxed it to about zero stress. Such a glass can still settle further, and a deposited film can be more porous, less pure or crystalline.", "atoms_in_a_cell": {"N": 56, "Ta": 56}, "in_r²SCAN_without_spin": {"density_g_cm3": 13.41, "one_cell's_rough_bulk_modulus_GPa": 250, "states_at_the_Fermi_level_per_eV_and_atom": 0.26, "mean_Bader_charges_e": {"N": -1.7, "Ta": 1.7}}}, "over_the_hops": {"on_Ta_sites": {"substitution_energy_eV": {"count": 4, "mean": {"r²SCAN": -1.19, "PBEsol": -1.08, "RPBE": -1.13}, "r²SCAN's_range": [-1.36, -1.06], "r²SCAN's_standard_error": 0.07, "methods'_agreement_beyond_0.05_eV": {"on_each_member's_sign": {"agree": 4, "disagree": 0}, "on_each_pair's_order": {"agree": 4, "disagree": 0, "too_close_to_tell": 2}}}, "binding_to_the_vacancy_eV": {"count": 4, "mean": {"r²SCAN": -0.04, "PBEsol": -0.03, "RPBE": -0.06}, "r²SCAN's_range": [-0.32, 0.13], "r²SCAN's_standard_error": 0.1, "methods'_agreement_beyond_0.05_eV": {"on_each_member's_sign": {"agree": 2, "disagree": 0, "too_close_to_tell": 2}, "on_each_pair's_order": {"agree": 4, "disagree": 0, "too_close_to_tell": 2}}}, "barrier_eV": {"count": 4, "mean": {"r²SCAN": 1.04, "PBEsol": 1.15, "RPBE": 1.0}, "r²SCAN's_range": [0.61, 1.28], "r²SCAN's_standard_error": 0.15, "methods'_agreement_beyond_0.05_eV": {"on_each_member's_sign": {"agree": 4, "disagree": 0}, "on_each_pair's_order": {"agree": 5, "disagree": 0, "too_close_to_tell": 1}}}, "activation_over_the_host's_own_atom_eV": {"count": 4, "mean": {"r²SCAN": -0.5, "PBEsol": -0.45, "RPBE": -0.45}, "r²SCAN's_range": [-0.99, -0.2], "r²SCAN's_standard_error": 0.18, "methods'_agreement_beyond_0.05_eV": {"on_each_member's_sign": {"agree": 4, "disagree": 0}, "on_each_pair's_order": {"agree": 5, "disagree": 0, "too_close_to_tell": 1}}}}}, "hops": [{"hop": 1, "cell": 1, "between_sites_of": "Ta", "barrier_eV": {"r²SCAN": 1.2, "PBEsol": 1.2, "RPBE": 1.16}, "end_over_start_eV": {"r²SCAN": 0.42, "PBEsol": 0.49, "RPBE": 0.34}, "substitution_energy_eV": {"r²SCAN": -1.25, "PBEsol": -1.17, "RPBE": -1.15}, "binding_to_the_vacancy_eV": {"r²SCAN": 0.13, "PBEsol": 0.08, "RPBE": 0.12}, "activation_over_the_host's_own_atom_eV": {"r²SCAN": -0.2, "PBEsol": -0.21, "RPBE": -0.21}, "barrier_of_the_host's_own_atom_eV": {"r²SCAN": 1.26, "PBEsol": 1.33, "RPBE": 1.25}, "vacancy's_formation_energy_with_no_guest_eV": {"r²SCAN": 1.42, "PBEsol": 1.67, "RPBE": 1.04}, "log10_of_the_hop's_rate_per_s": {"100 °C": {"r²SCAN": -3.3, "PBEsol": -3.3, "RPBE": -2.8, "spread": 0.5}, "400 °C": {"r²SCAN": 4.2, "PBEsol": 4.2, "RPBE": 4.5, "spread": 0.3}}, "in_r²SCAN": {"with_no_vacancy": {"distance_from_the_site_Å": 0.0, "neighbours": {"N": {"count": 5, "shortest_Å": 2.04, "mean_Å": 2.15}, "Ta": {"count": 11, "shortest_Å": 2.83, "mean_Å": 3.19}}, "volume_Å³": 9.0, "moment_μB": 0.0}, "at_the_start": {"neighbours": {"N": {"count": 5, "shortest_Å": 1.96, "mean_Å": 2.12}, "Ta": {"count": 9, "shortest_Å": 2.86, "mean_Å": 3.17}}, "charge_e": 1.77, "volume_Å³": 9.1, "moment_μB": 0.0, "atoms_near": "N -1.20 -0.40 -1.50; N -0.87 1.71 0.72; N -1.16 -1.27 1.31; N 1.38 -1.47 -0.82; N 1.90 1.20 0.11; Ta 0.36 -2.73 0.78; Ta -2.26 0.51 1.74; Ta -0.08 -2.01 -2.25; Ta 0.71 3.00 0.09; N 1.84 -1.58 1.97; Ta -2.58 -1.78 -0.39; Ta 3.04 -0.85 0.36; Ta 0.36 -0.64 3.13; Ta 2.42 -0.42 -2.46"}, "at_the_top": {"neighbours": {"N": {"count": 5, "shortest_Å": 1.96, "mean_Å": 2.13}, "Ta": {"count": 8, "shortest_Å": 2.77, "mean_Å": 3.23}}, "charge_e": 1.82, "volume_Å³": 9.4, "moment_μB": 0.0, "atoms_near": "N 1.21 0.63 -1.40; N -1.66 -0.97 -0.58; N 1.52 0.62 1.28; N 0.85 -2.01 0.22; N -1.22 1.12 1.76; Ta 0.31 2.48 1.18; Ta 2.17 -1.37 -1.45; Ta -0.52 -2.62 -1.27; Ta 2.84 1.24 -0.20; N 0.59 -1.57 -2.69; Ta 2.55 -1.42 1.39; Ta 0.64 2.83 -1.80; N -1.71 -1.98 2.35; N -1.26 3.31 -0.13"}, "moving_most_across_the_top": "N, 2.0 Å from the guest", "at_the_end": {"neighbours": {"N": {"count": 4, "shortest_Å": 1.95, "mean_Å": 2.1}, "Ta": {"count": 8, "shortest_Å": 2.94, "mean_Å": 3.14}}, "charge_e": 1.64, "volume_Å³": 10.7, "moment_μB": 0.0}, "jump_Å": 2.75, "neighbours_left_behind": 10, "other_atoms_that_moved_over_1_Å": [], "band": [[0.0, 0.0], [0.1, 0.53], [0.4, 0.75], [0.8, 0.29], [0.9, 0.68], [1.3, 1.18], [1.6, 1.12], [1.8, 0.96], [2.2, 1.09], [2.7, 0.66], [2.8, 0.4]], "moved_with_spin": false, "rise_in_the_cell's_pressure_from_start_to_top_GPa": -0.15, "estimated_change_at_a_relaxed_volume_eV": {"barrier": 0.0}}}, {"hop": 2, "cell": 2, "between_sites_of": "Ta", "barrier_eV": {"r²SCAN": 1.07, "PBEsol": 1.15, "RPBE": 1.13}, "end_over_start_eV": {"r²SCAN": -0.26, "PBEsol": -0.26, "RPBE": -0.01}, "substitution_energy_eV": {"r²SCAN": -1.36, "PBEsol": -1.13, "RPBE": -1.32}, "binding_to_the_vacancy_eV": {"r²SCAN": -0.32, "PBEsol": -0.15, "RPBE": -0.34}, "activation_over_the_host's_own_atom_eV": {"r²SCAN": -0.24, "PBEsol": -0.32, "RPBE": -0.21}, "barrier_of_the_host's_own_atom_eV": {"r²SCAN": 1.63, "RPBE": 1.68}, "vacancy's_formation_energy_with_no_guest_eV": {"r²SCAN": 2.39, "PBEsol": 2.97, "RPBE": 1.88}, "log10_of_the_hop's_rate_per_s": {"100 °C": {"r²SCAN": -1.5, "PBEsol": -2.7, "RPBE": -2.3, "spread": 1.2}, "400 °C": {"r²SCAN": 5.1, "PBEsol": 4.5, "RPBE": 4.7, "spread": 0.6}}, "in_r²SCAN": {"with_no_vacancy": {"distance_from_the_site_Å": 0.1, "neighbours": {"N": {"count": 5, "shortest_Å": 1.94, "mean_Å": 2.08}, "Ta": {"count": 9, "shortest_Å": 2.94, "mean_Å": 3.13}}, "charge_e": 1.85, "volume_Å³": 8.2, "moment_μB": 0.0}, "at_the_start": {"neighbours": {"N": {"count": 5, "shortest_Å": 1.95, "mean_Å": 2.09}, "Ta": {"count": 8, "shortest_Å": 2.99, "mean_Å": 3.16}}, "charge_e": 1.91, "volume_Å³": 8.6, "moment_μB": 0.0, "atoms_near": "N 1.32 -0.59 -1.31; N -1.59 1.00 -0.58; N 1.61 0.75 1.07; N -1.03 -1.80 -0.03; N -0.80 0.52 2.17; N 2.08 -1.93 0.75; Ta 0.46 2.23 1.94; Ta -1.65 -1.42 2.14; Ta 1.68 -0.88 2.49; Ta 3.13 -0.24 -0.02; Ta -1.12 2.98 -0.36; Ta -0.46 -2.51 -1.98; Ta 0.48 -3.12 0.80; Ta -2.66 1.37 1.40; N 0.86 3.38 0.18; N -3.30 -0.76 1.05"}, "at_the_top": {"neighbours": {"N": {"count": 4, "shortest_Å": 1.87, "mean_Å": 2.11}, "Ta": {"count": 7, "shortest_Å": 2.89, "mean_Å": 3.33}}, "charge_e": 1.91, "volume_Å³": 9.9, "moment_μB": 0.0, "atoms_near": "N 0.34 1.67 -0.77; N 1.40 -1.28 0.10; N -1.70 0.59 0.81; N 1.51 0.55 2.19; Ta -1.06 2.56 0.80; N -1.16 -2.37 1.28; N 0.31 -2.04 -2.19; Ta -0.56 -2.99 -0.61; Ta 2.38 -1.66 -1.50; Ta 3.02 -0.66 1.34; Ta 2.35 1.39 -2.00; N -2.98 -0.14 -1.73; N 3.26 1.25 0.05; Ta -3.34 1.11 -0.26"}, "moving_most_across_the_top": "the guest", "at_the_end": {"neighbours": {"N": {"count": 6, "shortest_Å": 1.95, "mean_Å": 2.21}, "Ta": {"count": 8, "shortest_Å": 3.07, "mean_Å": 3.24}}, "charge_e": 1.94, "volume_Å³": 8.9, "moment_μB": 0.0}, "jump_Å": 2.6, "neighbours_left_behind": 9, "other_atoms_that_moved_over_1_Å": [], "band": [[0.0, 0.0], [0.1, 0.1], [0.2, 0.36], [0.4, 0.33], [0.7, 0.23], [0.8, 0.5], [1.0, 0.52], [1.4, 1.05], [1.9, 0.49], [2.3, 0.01], [2.6, -0.21]], "moved_with_spin": false, "rise_in_the_cell's_pressure_from_start_to_top_GPa": -0.56, "estimated_change_at_a_relaxed_volume_eV": {"barrier": 0.0}}}, {"hop": 3, "cell": 2, "between_sites_of": "Ta", "barrier_eV": {"r²SCAN": 0.61, "PBEsol": 0.67, "RPBE": 0.52}, "end_over_start_eV": {"r²SCAN": -0.53, "PBEsol": -0.55, "RPBE": -0.56}, "substitution_energy_eV": {"r²SCAN": -1.09, "PBEsol": -1.02, "RPBE": -1.02}, "binding_to_the_vacancy_eV": {"r²SCAN": -0.03, "PBEsol": -0.11, "RPBE": -0.06}, "activation_over_the_host's_own_atom_eV": {"r²SCAN": -0.57, "PBEsol": -0.5, "RPBE": -0.52}, "barrier_of_the_host's_own_atom_eV": {"r²SCAN": 1.21, "PBEsol": 1.28, "RPBE": 1.1}, "vacancy's_formation_energy_with_no_guest_eV": {"r²SCAN": 2.35, "PBEsol": 2.76, "RPBE": 1.87}, "log10_of_the_hop's_rate_per_s": {"100 °C": {"r²SCAN": 4.6, "PBEsol": 3.9, "RPBE": 5.9, "spread": 2.0}, "400 °C": {"r²SCAN": 8.6, "PBEsol": 8.2, "RPBE": 9.3, "spread": 1.1}}, "in_r²SCAN": {"with_no_vacancy": {"distance_from_the_site_Å": 0.0, "neighbours": {"N": {"count": 6, "shortest_Å": 2.04, "mean_Å": 2.2}, "Ta": {"count": 9, "shortest_Å": 2.78, "mean_Å": 3.04}}, "charge_e": 1.67, "volume_Å³": 8.6, "moment_μB": 0.0}, "at_the_start": {"neighbours": {"N": {"count": 6, "shortest_Å": 1.93, "mean_Å": 2.21}, "Ta": {"count": 8, "shortest_Å": 2.82, "mean_Å": 3.07}}, "charge_e": 1.78, "volume_Å³": 8.6, "moment_μB": 0.0, "atoms_near": "N 1.01 1.55 -0.54; N -1.70 1.13 -0.61; N 0.32 -1.96 0.78; N 0.22 -1.37 -1.68; N -1.06 0.32 1.99; N 1.56 -0.22 2.04; Ta -1.04 -2.55 -0.60; Ta 2.01 -1.92 -0.62; Ta 2.80 0.62 0.67; Ta -0.55 2.77 -1.26; Ta 0.54 1.46 2.73; Ta -2.01 2.12 1.26; Ta -0.05 -1.29 2.98; N -2.59 -1.90 0.64; Ta -3.25 -0.13 -0.44; N 3.12 -0.31 -1.33"}, "at_the_top": {"neighbours": {"N": {"count": 3, "shortest_Å": 1.86, "mean_Å": 1.94}, "Ta": {"count": 7, "shortest_Å": 2.77, "mean_Å": 3.16}}, "charge_e": 1.78, "volume_Å³": 9.9, "moment_μB": 0.0, "atoms_near": "N 1.06 1.52 0.20; N 0.55 -1.59 -0.93; N -1.70 1.13 0.18; Ta -0.82 -2.62 0.38; N 0.64 -2.20 1.73; Ta -0.49 2.80 -0.41; N -0.59 -0.07 -2.90; Ta 2.21 -2.08 0.29; N -0.94 0.19 2.89; Ta -3.13 -0.30 0.43; N 3.24 -0.41 -0.38; Ta 2.88 0.50 1.60; Ta -1.88 1.95 2.16; Ta -0.38 -2.06 -2.78; N -2.44 -2.04 1.51; N 1.76 -0.37 3.06"}, "moving_most_across_the_top": "the guest", "at_the_end": {"neighbours": {"N": {"count": 4, "shortest_Å": 1.91, "mean_Å": 2.05}, "Ta": {"count": 9, "shortest_Å": 3.07, "mean_Å": 3.26}}, "charge_e": 1.88, "volume_Å³": 9.4, "moment_μB": 0.0}, "jump_Å": 2.42, "neighbours_left_behind": 9, "other_atoms_that_moved_over_1_Å": [], "band": [[0.0, 0.0], [0.2, 0.04], [0.6, 0.37], [0.9, 0.6], [1.4, 0.0], [1.7, -0.43], [1.8, -0.41], [2.0, -0.07], [2.3, -0.38], [2.4, -0.48]], "band's_warnings": ["neb_end_point"], "moved_with_spin": false, "rise_in_the_cell's_pressure_from_start_to_top_GPa": 0.67, "estimated_change_at_a_relaxed_volume_eV": {"barrier": -0.01}}}, {"hop": 4, "cell": 3, "between_sites_of": "Ta", "barrier_eV": {"r²SCAN": 1.28, "PBEsol": 1.57, "RPBE": 1.22}, "end_over_start_eV": {"r²SCAN": -0.87, "PBEsol": -0.96, "RPBE": -0.95}, "substitution_energy_eV": {"r²SCAN": -1.06, "PBEsol": -1.0, "RPBE": -1.01}, "binding_to_the_vacancy_eV": {"r²SCAN": 0.05, "PBEsol": 0.05, "RPBE": 0.07}, "activation_over_the_host's_own_atom_eV": {"r²SCAN": -0.99, "PBEsol": -0.76, "RPBE": -0.87}, "barrier_of_the_host's_own_atom_eV": {"r²SCAN": 2.21, "PBEsol": 2.28, "RPBE": 2.02}, "vacancy's_formation_energy_with_no_guest_eV": {"PBEsol": 2.16, "RPBE": 1.32}, "log10_of_the_hop's_rate_per_s": {"100 °C": {"r²SCAN": -4.4, "PBEsol": -8.3, "RPBE": -3.5, "spread": 4.8}, "400 °C": {"r²SCAN": 3.6, "PBEsol": 1.4, "RPBE": 4.0, "spread": 2.6}}, "in_r²SCAN": {"with_no_vacancy": {"distance_from_the_site_Å": 0.1, "neighbours": {"N": {"count": 5, "shortest_Å": 2.04, "mean_Å": 2.26}, "Ta": {"count": 12, "shortest_Å": 2.82, "mean_Å": 3.16}}, "charge_e": 1.4, "volume_Å³": 10.1, "moment_μB": 0.0}, "at_the_start": {"neighbours": {"N": {"count": 5, "shortest_Å": 2.06, "mean_Å": 2.24}, "Ta": {"count": 11, "shortest_Å": 2.87, "mean_Å": 3.21}}, "charge_e": 1.54, "volume_Å³": 10.7, "moment_μB": 0.3, "cell's_moment_μB": 0.4, "moment's_size_in_each_method_μB": {"r²SCAN": 0.3, "PBEsol": 0.0, "RPBE": 0.0}, "atoms_near": "N 0.87 -1.87 -0.06; N 1.95 0.56 0.68; N 0.03 -0.56 2.16; N -1.42 0.76 -1.66; N -2.07 0.72 1.11; Ta -0.67 1.32 2.47; Ta 2.39 1.05 -1.27; Ta 1.34 -1.60 -2.10; Ta -3.03 0.13 -0.61; Ta -2.01 -1.23 2.04; N 1.21 0.25 -2.88; N -0.66 -2.20 -2.17; Ta 2.93 -1.29 0.28; Ta 0.92 -2.39 1.96; Ta 1.66 2.56 1.17; Ta 2.00 0.12 2.73; N -1.16 -3.02 1.45; N -0.29 3.19 1.55; Ta -1.48 -0.56 -3.22"}, "at_the_top": {"neighbours": {"N": {"count": 4, "shortest_Å": 1.97, "mean_Å": 2.13}, "Ta": {"count": 7, "shortest_Å": 2.91, "mean_Å": 3.17}}, "charge_e": 1.71, "volume_Å³": 10.7, "moment_μB": 0.8, "cell's_moment_μB": 0.7, "moment's_size_in_each_method_μB": {"r²SCAN": 0.7, "PBEsol": 0.0, "RPBE": 0.4}, "atoms_near": "N -1.44 0.01 -1.35; N 1.21 -0.34 -1.67; N -1.54 -0.37 1.40; N 1.95 -0.26 1.27; Ta 2.84 0.33 -0.52; Ta -2.82 -0.81 -0.10; N 1.07 -2.72 0.47; N 0.02 2.22 1.98; Ta -0.39 0.37 2.97; N 2.05 2.29 -0.22; Ta 1.51 -2.33 -1.49; Ta 2.07 1.76 1.81; N 0.27 -1.57 2.98; Ta -1.40 -1.46 -2.79; Ta -1.48 1.52 -2.74; N -0.44 -3.06 -1.66; N -1.95 3.00 -0.01"}, "moving_most_across_the_top": "the guest", "at_the_end": {"neighbours": {"N": {"count": 5, "shortest_Å": 2.03, "mean_Å": 2.11}, "Ta": {"count": 9, "shortest_Å": 2.86, "mean_Å": 3.23}}, "charge_e": 1.75, "volume_Å³": 9.5, "moment_μB": 0.0}, "jump_Å": 2.91, "neighbours_left_behind": 11, "other_atoms_that_moved_over_1_Å": [], "band": [[0.0, 0.0], [0.2, 0.18], [0.5, 0.52], [1.1, 1.34], [1.7, 1.02], [2.1, 0.6], [2.6, 0.09], [2.7, -0.09], [2.8, -0.28], [2.9, -0.72], [2.9, -0.84]], "moved_with_spin": false, "rise_in_the_cell's_pressure_from_start_to_top_GPa": 0.83, "estimated_change_at_a_relaxed_volume_eV": {"barrier": 0.01}}}], "run_times": ["r²SCAN relaxations and elastic bands in our DFT code, for a hop into a vacancy, 4 runs (111 atoms): 43 to 79 s each on one H200.", "searches for lower electronic states, and single points in r²SCAN, PBEsol and RPBE, in our DFT code, 9 runs (111 to 112 atoms): 43 to 142 s each on one H200.", "a search for paths on the learned potential PET-MAD-S 1.6, 4 runs (111 atoms): 865 to 1,451 s each on 4 vCPUs (AMD EPYC).", "r²SCAN relaxations and elastic bands in our DFT code, for a hop into a vacancy, 4 runs (111 atoms): 686 to 1,273 s each on 16 vCPUs (AMD EPYC).", "r²SCAN relaxations in our DFT code, of a guest on the host's site, 4 runs (112 atoms): 256 to 444 s each on 8 vCPUs (AMD EPYC).", "searches for lower electronic states, and single points in r²SCAN, PBEsol and RPBE, in our DFT code, 4 runs (112 atoms): 1,472 to 1,658 s each on 16 vCPUs (AMD EPYC).", "r²SCAN relaxation of an element's crystal in our DFT code, 2 runs (1 to 2 atoms): 11 to 12 s each on 8 vCPUs (AMD EPYC).", "PBEsol relaxation of an element's crystal in our DFT code, 2 runs (1 to 2 atoms): 8 s each on 8 vCPUs (AMD EPYC).", "RPBE relaxation of an element's crystal in our DFT code, 2 runs (1 to 2 atoms): 8 to 9 s each on 8 vCPUs (AMD EPYC).", "searches for lower electronic states, and single points in r²SCAN, PBEsol and RPBE, in our DFT code, 2 runs (112 atoms): 44 s each on one H100."]}